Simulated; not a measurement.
{"formula": "Sc4MgRu", "space_group": "P4/mmm", "property": "magnetic ground state among collinear orders", "method": {"name": "r²SCAN", "program": "dft", "known_error": "On metals with no moment on V to Ni or in an f shell in our tests, it told rightly whether a magnet has a net moment or is an antiferromagnet in 4 of 7, gave moments to 7 of 18 that have no magnetic order, and made weak magnets' moments several times too large. Its competing phases and elements may have used any of our builds. Put on one zero, their energies agreed within 0.13 meV per atom in nine of ten, but about one magnetic run in fifty ended in another state."}, "notes": ["The moments are spins alone, and a site's is that within a sphere whose radius is about 0.4 of its atom's shortest bond.", "A label such as Sc1 counts that element's sites, in the structure's order.", "r²SCAN can give a metal moments that are too large, or that the real one lacks, and can choose the wrong order."], "caution": "Some of these results are doubtful; see the notes after them.", "values": {"magnetic_order": "antiferromagnetic", "kind_of_order_is_decided_in_this_method": true, "net_moment_μB_per_formula_unit": 0.0, "site_moments_μB": {"Sc1": [0.12, -0.12], "Sc2": [0.59, -0.59], "Ru": [0.1, -0.1]}, "list_of_orders": [{"order": "the ground state's order (spins opposed in none of the Sc2–Sc2 pairs at 3.27 Å, all at 4.50 Å and none at 7.66 Å)", "energy_meV_per_magnetic_atom": -34}, {"order": "spins opposed in none of the Sc2–Sc2 pairs at 3.27 Å, all at 4.50 Å and all at 7.66 Å", "energy_meV_per_magnetic_atom": -25}, {"order": "spins opposed in none of the Sc2–Sc2 pairs at 3.27 Å, none at 4.50 Å and all at 7.66 Å", "energy_meV_per_magnetic_atom": -5.9}, {"order": "parallel spins", "energy_meV_per_magnetic_atom": 0}]}, "structure": {"cell": {"a": 3.273, "c": 12.155}, "sites": [["Sc", "2g", 0, 0, 0.3758], ["Sc", "2h", 0.5, 0.5, 0.1851], ["Mg", "1a", 0, 0, 0], ["Ru", "1d", 0.5, 0.5, 0.5]], "relaxed_in": "r²SCAN", "starting_structure": "a calculated one from the Alexandria database"}, "ground_state": {"method": "r²SCAN", "program": "dft", "energy_above_hull_meV_per_atom": 47}, "notes_on_the_results": {"notes": ["By their coarse meshes of k-points, the list's energies can be several meV off.", "Spins are parallel out to 3.27 Å, and opposed in all of the Sc2–Sc2 pairs at 4.50 Å and in none at 4.63 Å. The spins form (001) layers 4.5 to 7.7 Å apart, two up and two down.", "This is the lowest state found from 13 collinear starts. The list's distances and energies, per magnetic atom, are from rougher runs with fewer k-points, on the structure relaxed from parallel spins. With the full k-points, and relaxed only where that promised a gain, this state lies 28 meV per magnetic atom below parallel spins. Relaxing this order promised next to no gain, so its structure is the one to which the parallel start relaxed. The list leaves out further states, from +33 up. The atoms that count as magnetic here are half of the Sc."]}}